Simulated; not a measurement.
{"formula": "MgZnTe2", "space_group": "Cm", "property": "Seebeck coefficient against doping and temperature", "of": {"carriers": "electrons"}, "method": {"name": "Boltzmann equation at a constant relaxation time, on HSE06's bands with spin–orbit coupling, as our own script fitted them to its levels and r²SCAN's", "program": "The DFT code and BoltzTraP2 26.3.1", "known_error": "In our only tests with gaps over 1 eV in r²SCAN, on three oxides and TiCoSb, whose gaps reach 2.2 eV, it fell short of all 14 measured coefficients, typically by a third."}, "notes": ["BoltzTraP2 interpolated the bands from 222 k-points that symmetry leaves distinct, and misses further points near the edges by about 1 meV.", "Each mass is that of one parabolic band with as many electrons and the same conductivity or Seebeck coefficient.", "The values without an axis are for grains of all orientations side by side. In so low a symmetry the axes are the conductivity's principal ones, which are found anew at each doping and temperature.", "While one sign of carrier conducts, the coefficient depends on how the relaxation time changes with energy, and not on its length. The second set of values has scattering in proportion to the density of states, which in doped crystals missed measurements by more, nearly always falling short, and sometimes had the wrong sign.", "Doping only moves the Fermi level in the static crystal's bands, which is crude at 10²¹ per cm³. Phonon drag and polarons are left out, and whether the crystal can be so doped or so heated isn't calculated.", "The remaining notes are on the crystal's structure and ground state.", "The gap in r²SCAN+rVV10 is typically 20 to 30% too narrow, by our tests.", "With spin–orbit coupling a gap in r²SCAN+rVV10 is usually too narrow, so it needn't be nearer the real one than the gap without."], "caution": "Some of these results are doubtful; see the notes after them.", "structure": {"cell": {"a": 16.352, "b": 4.411, "c": 7.682, "beta": 117.47}, "sites": [["Mg", "2a", 0, 0, 0], ["Mg", "2a", 0.2435, 0, 0.9087], ["Zn", "2a", 0.4933, 0, 0.4899], ["Zn", "2a", 0.7493, 0, 0.4176], ["Te", "2a", 0.0528, 0, 0.7055], ["Te", "2a", 0.3096, 0, 0.3157], ["Te", "2a", 0.5658, 0, 0.2431], ["Te", "2a", 0.8096, 0, 0.8002]], "relaxed_in": "r²SCAN+rVV10", "starting_structure": "a calculated one from the Alexandria database"}, "values": {"net_doping_per_cm3": [1e+18, 1e+19, 1e+20, 1e+21], "seebeck_coefficient_microvolt_per_K": {"300 K": [-271, -104, -54, null], "600 K": [-374, -194, -103, null], "900 K": [-463, -278, -154, null]}, "seebeck_coefficient_with_scattering_by_density_of_states_microvolt_per_K": {"300 K": [-220, -60, -9, null], "600 K": [-301, -116, -11, null], "900 K": [-359, -168, -30, null]}, "seebeck_coefficient_by_axis_microvolt_per_K": {"best conducting": {"300 K": [-273, -108, -60, null], "600 K": [-386, -208, -116, null], "900 K": [-484, -299, -170, null]}, "second": {"300 K": [-272, -103, -50, null], "600 K": [-368, -187, -98, null], "900 K": [-453, -269, -152, null]}, "third": {"300 K": [-267, -99, -43, null], "600 K": [-365, -184, -81, null], "900 K": [-444, -256, -122, null]}}, "conductivity_over_relaxation_time_1e18_per_ohm_m_s": {"300 K": [0.15, 1.4, 9.7, null], "600 K": [0.14, 1.3, 9.3, null], "900 K": [0.11, 1.1, 8.7, null]}, "conductivity_over_relaxation_time_by_axis_1e18_per_ohm_m_s": {"best conducting": {"300 K": [0.17, 1.6, 13, null], "600 K": [0.16, 1.5, 13, null], "900 K": [0.14, 1.4, 12, null]}, "second": {"300 K": [0.16, 1.5, 9.5, null], "600 K": [0.14, 1.3, 9.0, null], "900 K": [0.12, 1.1, 8.4, null]}, "third": {"300 K": [0.13, 1.2, 6.2, null], "600 K": [0.11, 0.99, 5.9, null], "900 K": [0.086, 0.8, 5.3, null]}}, "fermi_level_above_the_conduction_band_bottom_eV": {"300 K": [-0.01, 0.09, 0.3, null], "600 K": [-0.09, 0.05, 0.28, null], "900 K": [-0.2, -0.01, 0.24, null]}, "conductivity_mass_in_electron_masses": {"300 K": [0.18, 0.2, 0.29, null], "600 K": [0.21, 0.22, 0.3, null], "900 K": [0.25, 0.26, 0.32, null]}, "seebeck_mass_in_electron_masses": {"300 K": [0.17, 0.17, 0.39, null], "600 K": [0.2, 0.21, 0.4, null], "900 K": [0.26, 0.28, 0.46, null]}, "highest_power_factor_over_relaxation_time_1e10_W_per_m_K2_s": {"300 K": 4.2, "600 K": 19, "900 K": 41}, "doping_at_that_power_factor_per_cm3": {"300 K": 4e+20, "600 K": 5e+20, "900 K": 6e+20}, "seebeck_coefficient_at_that_power_factor_microvolt_per_K": {"300 K": -38, "600 K": -76, "900 K": -106}, "with_a_coefficient_of_at_least_100_microvolt_per_K": {"highest_power_factor_over_relaxation_time_1e10_W_per_m_K2_s": {"300 K": 1.6, "600 K": 10}, "doping_at_that_power_factor_per_cm3": {"300 K": 6e+18, "600 K": 1e+20}, "seebeck_coefficient_at_that_power_factor_microvolt_per_K": {"300 K": -139, "600 K": -101}}, "gap_of_these_bands_eV": 2.25}, "ground_state": {"method": "r²SCAN+rVV10", "program": "dft", "energy_above_hull_meV_per_atom": 23, "magnetic_order": "none"}, "notes_on_the_results": {"notes": ["The bands are r²SCAN's, corrected by a fit to HSE06's own levels at 39 k-points. Near the edges the fit misses a point that is left out of it by about 3 meV, on average.", "The bands have a gap of 2.25 eV, against a gap of 1.88 eV in r²SCAN with spin–orbit coupling.", "Within 0.3 eV of their bottom, the conduction bands have minima at Γ (one valley) and at Γ (one valley, 0.22 eV higher).", "A null Seebeck coefficient at one doping is where the Fermi level would lie over 0.5 eV beyond the gap, which wasn't calculated.", "The highest power factor is sought among the dopings of 10¹⁷ to 10²¹ per cm³ that give the coefficient the carriers' own sign, and leave the Fermi level within 0.5 eV of the gap. At 300, 600 and 900 K it is still rising at one of those limits. At 300 and 600 K its coefficient is under 100 μV/K in size, so the carriers' own conduction of heat would leave a poor thermoelectric.", "The remaining notes are on the crystal's structure and ground state.", "Another structure of this formula, one from Alexandria in space group I-42d, lies 7 meV per atom below the crystal."]}, "run_times": {"this_property": ["r²SCAN single point, 2 runs (8 atoms): 9 s (45 k-points) and 22 s (160 k-points) on 4 vCPUs (AMD EPYC).", "r²SCAN single point with band energies, 2 runs (8 atoms, 45 k-points): 9 s (bands at 5 k-points) and 33 s (bands at 92 k-points) on 4 vCPUs (AMD EPYC).", "r²SCAN+SOC single point with band energies, 6 runs (8 atoms, 45 k-points): from 7 s (bands at 7 k-points) to 42 s (bands at 50 k-points) on 16 vCPUs, summing to 2.1 min.", "Gaussian-process model of a hybrid's correction to the bands, 3 runs: 1 to 2 s each on 4 vCPUs (Intel Xeon), summing to 4 s.", "HSE06+SOC single point with band energies, 2 runs (8 atoms, 16 k-points, light settings): 94 s (bands at 14 k-points) and 1.9 min (bands at 18 k-points) on 16 vCPUs (AMD EPYC).", "BoltzTraP2, band interpolation and Boltzmann transport (8 atoms, 16 bands, 222 irreducible k-points): 18 s on 4 vCPUs (Intel Xeon).", "BoltzTraP2, band interpolation and search for valleys (8 atoms, 16 bands, 222 irreducible k-points): 12 s on 4 vCPUs (Intel Xeon).", "Together these used 95 vCPU-minutes."]}}